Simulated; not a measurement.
{"formula": "Rb2Sm2US6", "space_group": "C2/m", "property": "magnetic ground state among collinear orders", "method": {"name": "r²SCAN+rVV10", "program": "Our DFT code, and our DFT code for spin–orbit coupling", "known_error": "On compounds of Ce, Yb and the actinides in our tests, it told rightly whether a magnet has a net moment or is an antiferromagnet in 29 of 41, and gave moments to 30 of 43 that have no magnetic order. Its competing phases and elements may have used any of our builds. Put on one zero, their energies agreed within 0.13 meV per atom in nine of ten, but about one magnetic run in fifty ended in another state."}, "notes": ["The moments are spins alone, and a site's is that within a sphere whose radius is about 0.4 of its atom's shortest bond.", "The values with spin–orbit coupling rest on a further run, with no atom moved and the spins started along c. All the others leave it out. A small change in an actinide's spin doesn't show that the coupling matters little.", "Sm is calculated as trivalent, with its 4f electrons held in the core, so their moment and levels are left out. Its PAW file is pslibrary's, regenerated with an added f projector that was set by agreement with VASP.", "Sm's empty 4f level may really lie below the conduction band, and narrow the gap.", "A partly filled 5f shell has several states in r²SCAN, and a calculation can end in one that is up to 0.1 eV per atom above the lowest, with another gap and another ranking of the magnetic orders.", "The moments on uranium are the spins alone, without the orbital moment, which opposes the spin and is usually as large or larger. The real moments on uranium, and their order, may be quite different, or they may vanish.", "The fillings of the 5f orbitals in these states weren't compared, so some of the difference between them may not be a coupling of the spins.", "r²SCAN puts the filled 5f levels of uranium too high and the empty ones too low, so the real gap may be much wider than r²SCAN's."], "caution": "Some of these results are doubtful; see the notes after them.", "values": {"magnetic_order_without_4f_moments": "antiferromagnetic", "kind_of_order_is_decided_in_this_method": true, "net_moment_without_4f_moments_μB_per_formula_unit": 0.0, "site_moments_without_4f_moments_μB": {"U": [1.9, -1.9]}, "with_spin_orbit": {"sizes_of_spin_moments_without_4f_moments_μB": {"U": 1.77}}, "without_it_on_the_same_k_points": {"sizes_of_spin_moments_without_4f_moments_μB": {"U": 1.9}}, "list_of_orders": [{"order": "the ground state's order (spins opposed in 2/3 of the U–U pairs at 7.05 Å and none at 8.11 Å)", "energy_meV_per_magnetic_atom": -52}, {"order": "spins opposed in 2/3 of the U–U pairs at 7.05 Å and all at 8.11 Å", "energy_meV_per_magnetic_atom": -52}, {"order": "parallel spins", "energy_meV_per_magnetic_atom": 0}, {"order": "spins opposed in none of the U–U pairs at 7.05 Å and all at 8.11 Å", "energy_meV_per_magnetic_atom": 0.0}]}, "structure": {"cell": {"a": 7.071, "b": 12.243, "c": 8.091, "beta": 107.27}, "sites": [["Rb", "4g", 0, 0.1693, 0], ["Sm", "4h", 0, 0.3336, 0.5], ["U", "2c", 0, 0, 0.5], ["S", "4i", 0.2575, 0, 0.3096], ["S", "8j", 0.2262, 0.1635, 0.691]], "relaxed_in": "r²SCAN+rVV10", "starting_structure": "a calculated one from the Alexandria database"}, "ground_state": {"method": "r²SCAN+rVV10", "program": "Our DFT code, and our DFT code for spin–orbit coupling", "energy_above_hull_meV_per_atom": 15}, "notes_on_the_results": {"notes": ["The earlier builds can't add it with PAW files that hold 4f electrons in the core. The runs started from the ground state's moments, but not from its filling of the f orbitals, and may have ended in another. The two runs' gaps are 0.82 eV with the coupling and 0.92 eV without it, and the gap that is given adds that change to the ground state's own. The run with the coupling was started afresh, and also from the state without it. The starts ended within 0.1 meV per atom of each other, and the first is given. The spins' common axis was held where it started, and another may be lower in energy.", "By their coarse meshes of k-points, the list's energies can be several meV off.", "Spins are opposed in 2/3 of the U–U pairs at 7.07 Å and in none at 8.09 Å. The spins form alternating (110) layers, 5.9 Å apart. With its spins parallel, the net moment is 2.00 μB per formula unit, which counts the spin outside the spheres too.", "This is the lowest state found from seven collinear starts. The list's distances and energies, per U, are from rougher runs with fewer k-points, on the structure relaxed from parallel spins. With the two compared states relaxed and with the full k-points, this state lies 56 meV per U below parallel spins. The list leaves out further states, from +0.1 up.", "In its magnetic order, a distortion strains the crystal by up to 0.3%, which is averaged out in the structure that is given."]}}